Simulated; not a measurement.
{"formula": "PtZnSi", "space_group": "Pnma", "property": "optical response and colour of a metal", "method": {"name": "r²SCAN", "program": "dft", "known_error": "In our tests on 21 metals, its reflectance near 633 nm missed the measured one by 4 percentage points in the median, but by 19 to 28 in copper, TiN and AuAl₂, and in an earlier test by 38 in VN."}, "notes": ["The spectrum is that of independent particles, without local fields or spin–orbit coupling. The free electrons' damping isn't calculated, but taken as 0.1 eV. The transitions between bands are smeared by 0.1 eV, and their lifetimes, which would smooth peaks and dips, are left out.", "A reflectance is a flat surface's at normal incidence, and the colour is that of its mirror reflection in daylight. They and ε are means over polarisations. The film is free-standing and has that mean ε, and the sunlight is AM1.5G. The sphere is far smaller than the wavelength, and a value for a range is a mean over photon energy.", "The lowest plasmon is taken as the first energy at which ε₁ rises through zero with an ε₂ under 2, or under 5 if that zero is sharp. The strongest peak of energy loss can lie far higher. Over 8 eV ε₁ often grazes zero, so the plasmon can be many eV wide, and another zero could have counted. Its energy hasn't been tested against measurement."], "caution": "The crystal's structure or ground state is in some doubt; see the notes after the results.", "values": {"unscreened_plasma_energy_of_free_electrons_eV": 4.44, "least_unscreened_plasma_energy_over_polarisations_eV": 3.74, "polarisation_of_plasmon_and_onset": "along b", "lowest_plasmon_eV": 18.05, "interband_onset_eV": null, "reflectance_percent": {"450 nm": 51, "550 nm": 55, "633 nm": 56, "650 nm": 56}, "permittivity_at_633_nm": {"ε1": -1.0, "ε2": 21}, "interband_ε2": {"0.5 eV": 14, "0.75 eV": 19, "1 eV": 30, "1.25 eV": 41, "1.5 eV": 31, "2 eV": 21, "3 eV": 10, "5 eV": 8.8}, "plasmonic_quality_−ε1/ε2_at_633_nm": 0.05, "colour_CIELAB": {"L*": 79, "a*": -2, "b*": 4, "C*": 5}, "sunlight_absorbed_by_an_opaque_piece_percent": 42, "daylight_through_a_10_nm_film_percent": 23, "width_of_hyperbolic_range_eV": 0.0, "absorption_of_a_small_sphere_in_water_um2_per_um3": {"400 to 700 nm": 17, "700 to 1350 nm": 4.4}, "mean_interband_ε2_from_800_to_2500_nm": 28}, "structure": {"cell": {"a": 8.504, "b": 3.802, "c": 5.863}, "sites": [["Pt", "4c", 0.1088, 0.25, 0.1703], ["Zn", "4c", 0.3958, 0.25, 0.9908], ["Si", "4c", 0.3272, 0.25, 0.4274]], "relaxed_in": "r²SCAN", "starting_structure": "a guess, made by putting other elements into another crystal's structure, and relaxing or resizing it with learned potentials"}, "ground_state": {"method": "r²SCAN", "program": "dft", "energy_above_hull_meV_per_atom": 0, "magnetic_order": "none"}, "notes_on_the_results": {"notes": ["The free electrons' plasma energy is 4.44 eV (3.7 along a, 5.5 along b and 3.8 along c). The plasmon is given for light polarised along b, where the crystal conducts best. That polarisation's ε₁ first rises through zero at 0.97 eV, but with an ε₂ of 27 that is too damped to count as a plasmon. The lowest zero that is sharp, or has little loss, is the plasmon at 18.05 eV.", "Up to 8 eV, the mean ε₂ of the transitions between bands has local peaks of 41 at 1.2 eV and 13 at 4.2 eV. For light polarised along b, the ε₂ of the transitions between bands is already over 1 at 0.3 eV, the lowest energy that is looked at, so no onset is given. A clear window, in which it stays under 1 just above the plasmon, is looked for only where the plasmon lies under 5 eV.", "At 633 nm, by axis, ε is −4.9 + 23i along a, 0.33 + 21i along b and 1.5 + 21i along c. Depending on the polarisation, it reflects 60% along a, 54% along b and 53% along c, a contrast of 7 points.", "The absorption of a small sphere of it in water has no strong, clear peak between 0.5 and 5 eV, but rises to 61 μm² per μm³ by 5 eV. The sphere's plasmon needs ε₁ near −3.5 and a small ε₂.", "From 7.25 eV to 8 eV, the highest that is looked at, ε₁ is negative for one polarisation and positive for another, and that is the widest of several such stretches. But to count as hyperbolic it has to be larger in size than ε₂ in both, and no such range is 0.05 eV wide. Within that stretch it comes nearest at 7.68 eV, where ε is −1.7 + 6.0i along a, 0.57 + 4.4i along b and −0.51 + 5.0i along c.", "The remaining notes are on the crystal's structure and ground state.", "Learned potentials relaxed some other structures of this formula and put them higher, and DFT didn't calculate them, so one may still be lower."]}, "run_times": {"this_property": ["r²SCAN single point with independent-particle optics (12 atoms, 320 k-points, 160-point k-mesh for the optics, 150 bands, k·p interpolation between the k-points): 93 s on 4 vCPUs (AMD EPYC)."]}}